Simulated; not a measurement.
{"formula": "Cs3Pm2TbSe6", "space_group": "C2/m", "property": "refractive index and optical absorption", "method": {"name": "r²SCAN+rVV10 by independent particles, moved to HSE06's gap, without excitons, local fields, phonons or spin–orbit coupling", "program": "our DFT code", "known_error": "We have no test with 4f electrons held in the core, and in our tests on 54 other crystals with direct gaps over 1.2 eV, it missed the refractive index measured below the gap by 3% on average."}, "notes": ["The 4f electrons of Pm and Tb are held in the core, so every transition from or to them is missing, and the real crystal can absorb light below these onsets.", "The onsets share the error of HSE06's gap. In our tests on six semiconductors with 4f electrons in the core, HSE06's gap was narrower than the measured one, mostly an edge of absorption, by 0.35 eV on average and by up to 0.6.", "Coordinates of k are in the reciprocal axes of the conventional cell.", "The remaining notes are on the crystal's structure and ground state.", "Pm and Tb are calculated as trivalent, with their 4f electrons held in the core, so those moments and levels are left out. Their PAW files are pslibrary's, regenerated with an added f projector that was set by agreement with VASP.", "The gap in r²SCAN+rVV10 is usually too narrow, but the 4f levels that are left out, above all Pr's and Tb's, can really lie inside a wide gap, and make the real one narrower still."], "structure": {"cell": {"a": 7.424, "b": 12.861, "c": 8.692, "beta": 106.54}, "sites": [["Cs", "2a", 0, 0, 0], ["Cs", "4g", 0, 0.3319, 0], ["Pm", "4h", 0, 0.1665, 0.5], ["Tb", "2d", 0, 0.5, 0.5], ["Se", "4i", 0.2357, 0, 0.6904], ["Se", "8j", 0.227, 0.3361, 0.6896]], "relaxed_in": "r²SCAN+rVV10", "starting_structure": "a calculated one from the Alexandria database"}, "values": {"refractive_index_at_long_wavelengths": 2.29, "electronic_permittivity": 5.24, "refractive_index_at_589_nm": 2.44, "refractive_index_at_589_nm_by_polarisation": {"perpendicular to the ab plane": 2.36, "along b": 2.48, "along a": 2.48}, "birefringence_at_long_wavelengths": 0.084, "birefringence_at_589_nm": 0.12, "abbe_number": 9.9, "onset_of_direct_absorption_at_1_per_μm_eV": 3.17, "onset_above_band_gap_eV": 0.62, "onset_of_direct_absorption_at_10_per_μm_eV": 3.28, "direct_absorption_at_589_nm_per_μm": 0, "efficiency_of_an_ideal_solar_cell_0.5_μm_thick_by_direct_absorption_percent": 2.4}, "ground_state": {"method": "r²SCAN+rVV10", "program": "our DFT code", "energy_above_hull_meV_per_atom": 2, "magnetic_order_without_4f_moments": "none"}, "notes_on_the_results": {"notes": ["Every transition is moved up by 0.52 eV, which makes the least direct gap 2.97 eV, as in HSE06. The band gap in HSE06 is 2.56 eV, and without phonons nothing is absorbed between the two.", "The transition across r²SCAN+rVV10's least direct gap, at a point near k = (0.5, 0.39, −0.5), is forbidden or nearly so: its Kane energy 2|p|²/m is under 0.01 eV. The first transition at that point whose mean Kane energy is 1 eV or more lies 0.26 eV higher.", "Up to 10 eV, the mean ε₂, smoothed by 0.1 eV, has peaks of 7.2 at 3.9 eV and 9.3 at 6.9 eV.", "Sunlight (AM1.5G) offers 5.5 mA/cm² above the band gap of 2.56 eV, of which a film 500 nm thick on a mirror, with no reflection at its front, absorbs 1.2 by direct transitions. With only the radiative loss of a perfect absorber with that gap, a film's efficiency would be 2.4%. With so indirect a gap a real film also absorbs with a phonon's help, as silicon does, and could be far more efficient."]}, "run_times": {"this_property": ["Our DFT code, HSE06 single point with band energies (12 atoms, 3×3×3 k-mesh, bands at 6 k-points): 7.3 min on 16 vCPUs (Intel Xeon).", "Our DFT code, r²SCAN+rVV10 single point with independent-particle optics (12 atoms, 48 k-points, 162 bands, k·p interpolation between the k-points): 2.0 min on 4 vCPUs (Intel Xeon).", "Our DFT code, r²SCAN+rVV10 single point with independent-particle optics (12 atoms, 48 k-points, 1 k-point for the optics, 39 empty bands): 41 s on 4 vCPUs (Intel Xeon).", "Together these used 2.1 vCPU-hours."]}}